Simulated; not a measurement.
{"formula": "Cu3Ga3Te4Se2", "space_group": "C2", "property": "point defect", "of": {"defect": "N on Te's site", "site": ["Te", "4c", 0.0812, 0.2501, 0.5629]}, "method": {"name": "r²SCAN+rVV10 supercell at one k-point, searched from several starting structures in PBEsol, corrected for its size, and set against HSE06's band edges", "program": "VASP 6.6.1, with our DFT code for the band edges and the permittivity, and pydefect 0.10.1 for the correction", "known_error": "Twenty-four acceptors' levels were 0.26 eV from measured ones on average, and mostly too deep; formation energies were 0.5 eV off for Schottky and Frenkel pairs, nearly all in halides, and a like calculation of neutral oxygen vacancies was 0.8 eV off."}, "notes": ["N₂ is taken as no richer than at 1000 K and 1 bar, and all else is at 0 K.", "Only the nearest neighbours are listed, so longer bonds may be left out.", "The remaining notes are on the crystal's structure and ground state.", "r²SCAN+rVV10 puts Cu's and Ag's filled d levels too high, so such a compound's gap is typically 0.6 to 1.1 eV too narrow, and can close.", "With spin–orbit coupling a gap in r²SCAN+rVV10 is usually too narrow, so it needn't be nearer the real one than the gap without."], "caution": "The crystal's structure or ground state is in some doubt; see the notes after the results.", "structure": {"cell": {"a": 35.382, "b": 5.875, "c": 5.86, "beta": 99.27}, "sites": [["Cu", "4c", 0.0363, 0, 0.2854], ["Cu", "4c", 0.1253, 0.5145, 0.3844], ["Cu", "4c", 0.2057, 0.5201, 0.9399], ["Ga", "4c", 0.0385, 0.498, 0.7887], ["Ga", "4c", 0.1246, 0.9961, 0.865], ["Ga", "4c", 0.2066, 0.9907, 0.4686], ["Te", "4c", 0.0812, 0.2501, 0.5629], ["Te", "4c", 0.0811, 0.7529, 0.0913], ["Te", "4c", 0.1663, 0.2633, 0.1652], ["Te", "4c", 0.2499, 0.2538, 0.7637], ["Se", "2a", 0, 0.2501, 0], ["Se", "2b", 0, 0.7478, 0.5], ["Se", "4c", 0.1649, 0.7494, 0.6637]], "relaxed_in": "r²SCAN+rVV10", "starting_structure": "a calculated one from the Materials Project"}, "values": {"host_band_gap_eV": 1.31, "stable_charges": [0, -1], "transition_levels": [{"charges": "0/-1", "above_valence_band_eV": 0.03, "below_conduction_band_eV": 1.28, "kind": "shallow acceptor"}], "formation_energy_with_fermi_level_at_valence_band_top_eV": {"0": 2.43, "-1": 2.46}, "formation_energy_with_fermi_level_in_mid_gap_eV": 1.81, "growth_for_these_energies": {"favours_the_defect": "most", "chemical_potentials_from_elements_at_0_K_eV": {"N": -1.03, "Te": -0.41}, "in_equilibrium_with": ["the phases into which the crystal would decompose, in its place", "N₂ gas at 1000 K and 1 bar", "solid CuGaSe₂ from the Materials Project", "solid CuGaTe₂ from the Materials Project", "solid Cu₅Ga (structure by analogy)", "solid GaSe from the Materials Project"]}}, "ground_state": {"method": "r²SCAN+rVV10", "program": "our DFT code", "energy_above_hull_meV_per_atom": 17, "magnetic_order": "none"}, "notes_on_the_results": {"notes": ["Charges from +1 to −1 were calculated, in a supercell of 96 atoms whose images lie 11.7 Å apart. There, at one mean-value k-point, away from Γ, VASP relaxed ten defect structures with PBEsol, and then, with r²SCAN+rVV10, the best at each charge that the defect held. A relaxation stops, often at its first step in the second functional, once it is predicted to gain under 4 meV more in the first or 8 meV in the second, and that gain is counted. One that runs out of steps may have up to 50 meV left. The size correction (after Kumagai and Oba) uses a static permittivity of 12.6 to 13.5 by axis. Of three sites it is on the one that is lowest at a charge of −1, by 0.00 and 0.17 eV in PBEsol. Its other charges were started only there, and on another site its levels may differ. Of the four sites that Te has, only three were calculated.", "Aligned by the mean electrostatic potential, HSE06's valence-band top lies 0.45 eV below r²SCAN+rVV10's, and its conduction-band bottom 0.22 eV above r²SCAN+rVV10's, whose gap is 0.64 eV with the supercell's settings. These values leave out spin–orbit coupling, which narrows the ground state's gap by 0.13 eV. Unless it is said below, a deep level stays put while those edges move, so its depth changes by that edge's shift.", "The level (0/−1) is shallow: no deeper state of its hole was found by a search that began in PBEsol, and a hydrogen-like model with a calculated band mass of 0.36 free-electron masses binds it by roughly 0.029 eV.", "At a charge of −1, it has 2 Ga at 1.92 Å and 2 Cu at 1.96 Å, where Te had 2 Cu at 2.55 Å and 2 Ga at 2.61 Å, and lies 0.3 Å off the site, and 2 Cu atoms have moved 0.7 to 0.8 Å towards the defect's site.", "These energies put the crystal 17 meV per atom above its competing phases of other formulas, which is within the functional's error, so it is taken as level with them, which narrows the chemical potentials' range or fixes them.", "The remaining notes are on the crystal's structure and ground state.", "The ground state's band edges weren't searched for again with spin–orbit coupling, so its gap with that may be too wide."]}, "run_times": {"this_property": ["Our DFT code, r²SCAN single point (24 atoms, 20 k-points): 29 s on 4 vCPUs (AMD EPYC 9R45).", "Our DFT code, r²SCAN single point (24 atoms, 80 k-points): 26 s on 16 vCPUs (AMD EPYC).", "Our DFT code, r²SCAN single point with band energies, 3 runs (24 atoms): from 54 s (35 k-points, bands at 4 k-points) to 5.1 min (42 k-points, bands at 62 k-points) on 4 vCPUs (Intel Xeon), summing to 7.1 min.", "Our DFT code, HSE06 single point with band energies (24 atoms, 25 k-points, bands at 1 k-point): 7.7 min on 32 vCPUs (Intel Xeon).", "Our DFT code, r²SCAN DFPT Γ-point phonons, permittivity and Born charges with their ground state (24 atoms, 80 k-points, further k-points of its own for the field's response): 12 min on 16 vCPUs (AMD EPYC).", "pydefect, finite-size charge corrections, 9 runs: 2 to 4 s each on 4 vCPUs, summing to 26 s.", "Its runs, timed or not, include those on the perfect crystal, and any on an element, but not those behind its hull of competing phases."]}}